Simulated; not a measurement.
{"formula": "ZnO", "space_group": "P6_3mc", "property": "the electronic and static permittivities, Born charges and optical vibrations at Γ", "method": {"name": "the dielectric response, starting from the crystal as relaxed in B3LYP", "program": "our DFT code", "run_in": "B3LYP", "as_run": ["Our DFT code calculated the response to a field and the vibrations at Γ by perturbation theory in B3LYP, for the relaxed crystal."], "by_quantity": ["birefringence: B3LYP, of the electrons alone, at long wavelengths; in size", "refractive index: B3LYP, of the electrons alone, at long wavelengths"], "in_general": "Perturbation theory gives the electronic permittivity and, except in most magnets, the Born charges. Where it can't take the ground state's functional, another stands in. Harmonic vibrations give the ions' part. Against measurements, r²SCAN's electronic permittivity was typically 5% off (HSE06's 2%), at worst 31% high or 66% low, and the top frequency 3%. Across 120 crystals, r²SCAN's static permittivity was typically 4% off below 20, and 21% above. Our DFT code gives the electrons' response and force constants. A repeat uses VASP. Our own scripts take slopes where runs give only forces or Berry phases, impose symmetry and sum rules, find the modes, and apply Gonze and Lee's formulas."}, "notes": ["Our DFT code calculated the response to a field and the vibrations at Γ by perturbation theory in B3LYP, for the relaxed crystal."], "values": {"electronic_permittivity": 3.78, "static_permittivity": 8.8, "refractive_index": 1.945, "birefringence": 0.015, "lowest_optical_vibration_at_Γ_in_cm⁻¹": 102, "highest_vibration_at_Γ_without_the_longitudinal_shift_in_cm⁻¹": 538, "highest_vibration_at_Γ_with_the_longitudinal_shift_in_cm⁻¹": 571}, "structure": {"cell": {"a": 3.275, "c": 5.28}, "sites": [["Zn", "2b", "1/3", "2/3", 0], ["O", "2b", "1/3", "2/3", 0.3796]], "relaxed_in": "B3LYP", "starting_structure": "a measured one from the Crystallography Open Database"}, "notes_on_the_results": {"notes": ["Electronic permittivity ε∞, with the ions held: 3.76 in the plane of a and b and 3.82 along c, with a mean of 3.78. Well below the gap and above the vibrations, the mean gives a refractive index of 1.945, and the birefringence is 0.015, with the higher index for a field along c.", "Born charges in e, as means over directions: Zn +2.11, O −2.11. For a shift and a field along c they are +2.14 and −2.14.", "Static permittivity, with the ions free and the cell held: 8.47 in the plane of a and b and 9.45 along c, with a mean of 8.80. Of the 5.02 that the ions add to the mean, 3.14 comes from the vibration at 381 cm⁻¹ (kinetic energy 80% O and 20% Zn) and 1.88 from that at 356 cm⁻¹ (80% O and 20% Zn). The polar vibrations' mean frequency, weighted by what each adds and taken over inverse squares, is 371 cm⁻¹.", "Optical vibrations at Γ, without the longitudinal shift, in cm⁻¹: 102 (×2), 260, 356*, 381* (×2), 409 (×2), 538. Those marked * are infrared-active. The lowest one's kinetic energy is 87% Zn and 13% O, and the highest one's 99% O. With the field that a long polar wave brings, the highest frequency in any direction is 571 cm⁻¹, and that vibration's kinetic energy is 80% O and 20% Zn."]}, "run_times": {"this_calculation": ["Our DFT code, B3LYP DFPT Γ-point phonons with their ground state (4 atoms, 600 k-points): 1.9 min on 16 vCPUs (Intel Xeon).", "Our DFT code, B3LYP single point (4 atoms, 196 k-points): 8 s on 16 vCPUs (Intel Xeon).", "Our DFT code, B3LYP DFPT permittivity and Born charges with their ground state (4 atoms, 196 k-points): 97 s on 16 vCPUs (Intel Xeon).", "Our DFT code, B3LYP DFPT permittivity and Born charges with their ground state (4 atoms, 847 k-points): 3.9 min on 32 vCPUs (Intel Xeon).", "Together these used 3.0 vCPU-hours."]}}